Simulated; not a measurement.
{"material": "amorphous Si₂N₂O", "defect": "interstitial N", "method": "These results are calculated by density functional theory, in the hybrid HSE06 unless a key names another functional. The film is modelled by 6 periodic cells, with no surface, which were chosen from 32 for a low energy, a wide gap and few dangling bonds. First the learned potential PET-MAD-S 1.6 quenched 1 from the melt at about 60 K/ps, with springs to keep hot anions from pairing; learned NEP potentials quenched 5 from the melt at about 4 K/ps and a chosen density, with springs against gas molecules, and the learned PET-MAD-S 1.6 annealed those. r²SCAN then aged each by keeping whichever of over 100 local disturbances lowered it, and r²SCAN+rVV10 relaxed it to zero stress. Plain r²SCAN then relaxed its atoms once more. Each site is a random hollow of a cell. The film only relaxes about the defect, and isn't melted or annealed with it. The search can move the defect by a bond or more, and to another place at each charge. Our plane-wave PAW DFT code relaxed each charge at fixed volume and spin, first in r²SCAN (500 eV) from distorted starts and from the neighbouring charges' structures, and then in HSE06 (450 eV) from the best of those, at the k-point (¼, ¼, ¼), with Γ too for the band edges. Spin–orbit coupling and zero-point motion are left out. Charged cells have Kumagai and Oba's correction, and vertical levels that of Gake et al., both in our own code, with the film's dielectric constants from perturbation theory in r²SCAN, at Γ in one to three of its cells.", "known_error": "In our tests, mostly on vacancies, H and main-group guests in oxides and nitrides, a site's thermodynamic level in HSE06 moved by 0.05 eV in VASP at the same structures (root mean square), by 0.2 in a cell four times as large, and by 0.2 with 60% more starts, which moved a mean of six sites by 0.1. Most hardly moved, and a few by 1 eV or more. Those starts moved HSE06's vertical levels by 0.4 eV, and formation energies in both HSE06 and r²SCAN by 0.2, apart from two sites in Si₃N₄. Where we compared them, HSE06's gaps of such cells lay from about 1.5 eV under measured ones (SiO₂ and AlN) to about 1 over (Nb₂O₅), so whether a level near an edge is in a real film's gap isn't settled.", "check_against_measurements": "We found no measured level of an identified defect in an amorphous nitride. In HSE06, eleven vertical levels in amorphous oxides were 0.9 eV from measured absorption, photoemission and detrapping energies (root mean square), which misses our bar of 0.6, though an absorption also has the attraction that these leave out. The error in a change was 1.2 eV, against 2.1 for predicting none. HSE06's thermodynamic levels in two silicate glasses failed against redox potentials in melts: under 80% of pairs were in order, and changes were worse than predicting none. A melt compensates each charge and these cells don't, and the errors follow the defect's charge, by about 1 eV for each unit.", "definitions": "A level is the Fermi level at which two relaxed charges are equal in energy, whatever barrier lies between them. A vertical level keeps the atoms of its first charge, and has no attraction between electron and hole. Each method's edges are its own highest filled and lowest empty levels of the same cell with nothing added. They can be tail states, and they and the film's own traps can lie on the miscoordinated atoms that a fast quench leaves. U is the level at which a charge gains an electron less that at which it loses one. It is given only at sites where every carrier is on or beside the defect, so its mean needn't be the difference of the mean levels. A carrier counts as spread if under about half of it lies in a sphere of 15 atoms' volume. So small a cell can't hold a shallow, hydrogen-like state. A state with no unpaired electron is spin-restricted. Each method has its own state of each charge, which is the lowest that it found, except that one with a spread carrier has to be 0.7 eV lower to count, and one with a carrier trapped elsewhere 0.5 eV. Charges that weren't tried can be lower, as the film itself can trap further carriers. A bond is any contact within 0.45 Å of the covalent radii's sum that no third atom bridges at over 80°. Formation energies have the Fermi level at the method's own valence edge, and exchange atoms with N₂ molecules. They leave out what the glass itself gained, where undoing the defect shows a gain. An atom's spin or share is that in its Voronoi cell.", "charges_tried": ["+1", "0", "−1", "−2"], "charges_left_out_as_too_large_for_the_cell": ["−3"], "site": "6 of 6", "place_angstrom": [10.44, 8.65, 4.95], "the_host_cells_atoms_by_number_of_bonds_in_r2scan": {"N": {"3": 44}, "O": {"2": 20, "3": 2}, "Si": {"4": 42, "5": 2}}, "structure_before_relaxing_made_from_the_r2scan_host": {"lattice_angstrom": [[10.602, 0.083, -0.054], [0.084, 11.062, -0.032], [-0.054, -0.032, 10.816]], "positions_angstrom": {"N1": [1.18, 4.73, 6.43], "N2": [1.58, 5.72, 3.87], "N3": [7.95, 3.45, 2.6], "N4": [6.39, 2.63, 0.89], "N5": [0.71, 10.54, 4.69], "N6": [7.68, 6.04, 6.36], "N7": [5.09, 1.87, 3.32], "N8": [0.5, 0.35, 10.41], "N9": [1.75, 10.67, 7.6], "N10": [3.73, 3.99, 5.15], "N11": [10.57, 3.55, 3.62], "N12": [10.17, 7.51, 6.52], "N13": [0.47, 1.92, 6.33], "N14": [1.13, 6.64, 10.46], "N15": [5.77, 1.3, 9.47], "N16": [9.42, 2.08, 1.14], "N17": [5.32, 9.5, 9.59], "N18": [10.58, 5.58, 1.64], "N19": [3.13, 9.51, 5.32], "N20": [6.38, 7.42, 2.72], "N21": [7.07, 0.59, 7.64], "N22": [2.62, 10.17, 10.61], "N23": [6.09, 7.38, 8.45], "N24": [8.04, 8.15, 4.47], "N25": [5.72, 9.97, 3.44], "N26": [0.22, 8.9, 9.09], "N27": [7.38, 8.5, 0.16], "N28": [8.34, 10.9, 10.56], "N29": [8.08, 9.09, 7.98], "N30": [3.73, 8.57, 7.42], "N31": [8.54, 4.3, 10.58], "N32": [3.04, 10.73, 2.77], "N33": [9.77, 10.49, 6.89], "N34": [2.86, 6.34, 1.61], "N35": [1.71, 4.02, 0.22], "N36": [4.87, 0.29, 1.04], "N37": [4.46, 8.61, 1.33], "N38": [9.27, 6.07, 4.09], "N39": [8.59, 10.11, 2.65], "N40": [3.58, 7.42, 9.87], "N41": [3.68, 2.65, 10.72], "N42": [8.71, 1.93, 9.42], "N43": [9.44, 1.37, 3.97], "N44": [8.12, 6.32, 1.61], "O45": [0.46, 10.69, 2.09], "O46": [4.87, 2.58, 7.28], "O47": [5.35, 7.4, 5.78], "O48": [2.03, 2.79, 8.4], "O49": [5.41, 4.29, 3.02], "O50": [7.57, 10.56, 5.29], "O51": [3.0, 5.02, 9.05], "O52": [4.33, 0.14, 7.2], "O53": [5.16, 5.25, 7.16], "O54": [7.67, 3.92, 7.96], "O55": [6.46, 3.69, 5.6], "O56": [5.51, 6.3, 0.45], "O57": [1.63, 7.01, 8.02], "O58": [2.65, 6.65, 5.86], "O59": [9.03, 3.58, 5.77], "O60": [1.61, 8.43, 3.27], "O61": [1.81, 1.58, 1.53], "O62": [2.93, 3.52, 2.62], "O63": [3.9, 7.56, 3.81], "O64": [10.26, 3.92, 8.35], "O65": [10.0, 8.79, 0.72], "O66": [9.3, 6.73, 10.06], "Si67": [0.99, 6.46, 6.71], "Si68": [0.83, 3.27, 7.41], "Si69": [1.46, 5.56, 0.87], "Si70": [4.6, 0.22, 2.77], "Si71": [0.49, 0.11, 6.39], "Si72": [4.19, 3.35, 3.59], "Si73": [10.58, 5.25, 3.33], "Si74": [7.97, 6.9, 3.22], "Si75": [5.02, 3.87, 6.34], "Si76": [5.09, 8.48, 2.91], "Si77": [1.33, 10.3, 9.33], "Si78": [4.08, 7.1, 0.64], "Si79": [2.56, 2.9, 1.18], "Si80": [10.09, 2.6, 5.0], "Si81": [8.82, 3.58, 9.04], "Si82": [7.42, 0.81, 9.34], "Si83": [8.55, 9.61, 0.88], "Si84": [2.66, 3.58, 9.68], "Si85": [7.76, 4.31, 6.38], "Si86": [2.15, 9.88, 3.95], "Si87": [10.47, 7.86, 10.28], "Si88": [4.6, 8.18, 8.77], "Si89": [8.03, 3.11, 0.84], "Si90": [3.24, 10.12, 6.94], "Si91": [9.8, 8.94, 7.67], "Si92": [5.43, 1.14, 7.81], "Si93": [4.38, 9.95, 0.17], "Si94": [2.38, 5.04, 5.22], "Si95": [8.05, 10.49, 6.83], "Si96": [1.72, 11.09, 1.07], "Si97": [9.41, 2.57, 2.75], "Si98": [3.81, 7.97, 5.78], "Si99": [6.9, 8.67, 9.28], "Si100": [6.31, 2.99, 2.57], "Si101": [2.34, 6.48, 9.31], "Si102": [8.84, 7.02, 5.48], "Si103": [10.1, 10.91, 3.35], "Si104": [6.14, 6.57, 6.96], "Si105": [2.43, 7.05, 3.11], "Si106": [5.16, 1.74, 0.12], "Si107": [7.42, 9.69, 3.92], "Si108": [9.22, 5.72, 0.52], "Si109": [6.75, 7.16, 1.07], "Si110": [9.57, 1.02, 10.62], "N111": [10.44, 8.65, 4.95]}}, "gap_in_hse06_ev": 4.62, "gap_in_r2scan_ev": 3.67, "levels": [{"charges": "+1/0", "above_valence_edge_in_hse06_ev": 0.97, "below_conduction_edge_in_hse06_ev": 3.65, "above_valence_edge_in_r2scan_ev": 0.39}, {"charges": "0/−1", "above_valence_edge_in_hse06_ev": 1.78, "below_conduction_edge_in_hse06_ev": 2.84, "above_valence_edge_in_r2scan_ev": 1.06}, {"charges": "−1/−2", "above_valence_edge_in_hse06_ev": 3.62, "below_conduction_edge_in_hse06_ev": 1.0, "above_valence_edge_in_r2scan_ev": 2.78}], "vertical_levels": [{"from_charge": "+1", "to_charge": "0", "above_valence_edge_in_hse06_ev": 2.83, "below_conduction_edge_in_hse06_ev": 1.79}, {"from_charge": "0", "to_charge": "−1", "above_valence_edge_in_hse06_ev": 3.34, "below_conduction_edge_in_hse06_ev": 1.28}, {"from_charge": "−1", "to_charge": "0", "above_valence_edge_in_hse06_ev": 0.59, "below_conduction_edge_in_hse06_ev": 4.03}, {"from_charge": "−2", "to_charge": "−1", "above_valence_edge_in_hse06_ev": 0.82, "below_conduction_edge_in_hse06_ev": 3.8}], "u_by_charge_in_hse06_ev": {"0": 0.8, "−1": 1.84}, "states_in_hse06": [{"charge": "+1", "unpaired_electrons": 0, "carriers": "on or beside the defect", "lowest_of_the_charges_tried_at_fermi_levels": "below 0.97 eV", "formation_energy_in_hse06_ev": 1.52, "formation_energy_in_r2scan_ev": 2.04, "correction_included_in_hse06_ev": 0.34, "bonds_of_the_added_N": "N at 1.24, Si at 1.76 Å", "N_atoms_that_moved_over_1.2_angstrom_and_may_have_moved_the_defect": 1, "new_bonds_between_anions": ["N5–N111 at 1.23 Å"], "other_minima": [{"uncorrected_energy_over_this_in_hse06_ev": 0.08, "unpaired_electrons": 0}, {"uncorrected_energy_over_this_in_hse06_ev": 0.08, "unpaired_electrons": 2}], "unpaired_electrons_tried_in_either_method": [0, 2], "starts": {"HSE06": 3, "r²SCAN": 23}, "largest_force_ev_per_angstrom": 0.037, "relaxed_positions_of_atoms_that_moved_over_0.15_angstrom": {"N5": [0.87, 10.5, 5.0], "N9": [1.84, 10.7, 7.79], "N33": [9.8, 10.56, 7.08], "N39": [8.38, 10.12, 2.48], "Si71": [0.55, 0.2, 6.74], "Si83": [8.45, 9.58, 0.77], "Si103": [9.82, 10.89, 3.02], "N111": [10.32, 10.33, 4.61]}}, {"charge": "0", "unpaired_electrons": 1, "carriers": "on or beside the defect", "lowest_of_the_charges_tried_at_fermi_levels": "above 0.97 eV and below 1.78 eV", "formation_energy_in_hse06_ev": 2.49, "formation_energy_in_r2scan_ev": 2.43, "bonds_of_the_added_N": "N at 1.35, Si at 1.69, Si at 1.76 Å", "N_atoms_that_moved_over_1.2_angstrom_and_may_have_moved_the_defect": 1, "new_bonds_between_anions": ["N12–N111 at 1.35 Å"], "atoms_with_most_spin": [{"atom": "N12", "spin": 0.55, "from_the_added_atom_angstrom": 1.3, "bonds": "N at 1.35, Si at 1.75, Si at 1.84 Å"}, {"atom": "N111", "spin": 0.32}], "other_minima": [{"uncorrected_energy_over_this_in_hse06_ev": 0.39, "unpaired_electrons": 1}], "unpaired_electrons_tried_in_either_method": [1, 3], "starts": {"HSE06": 3, "r²SCAN": 24}, "largest_force_ev_per_angstrom": 0.007, "relaxed_positions_of_atoms_that_moved_over_0.15_angstrom": {"N1": [1.37, 4.58, 6.42], "N12": [9.63, 7.95, 6.71], "N21": [7.05, 0.81, 7.55], "N24": [8.05, 8.1, 4.31], "N29": [7.96, 9.4, 8.17], "N33": [9.72, 10.7, 7.01], "N38": [9.12, 5.94, 3.99], "O58": [2.79, 6.52, 5.87], "Si67": [1.26, 6.28, 6.65], "Si91": [9.67, 9.23, 7.91], "Si94": [2.45, 4.91, 5.12], "Si95": [8.0, 10.64, 6.83], "N111": [10.44, 7.11, 6.05]}}, {"charge": "−1", "unpaired_electrons": 0, "carriers": "on or beside the defect", "lowest_of_the_charges_tried_at_fermi_levels": "above 1.78 eV and below 3.62 eV", "formation_energy_in_hse06_ev": 4.27, "formation_energy_in_r2scan_ev": 3.49, "correction_included_in_hse06_ev": 0.17, "bonds_of_the_added_N": "N at 1.40, Si at 1.69, Si at 1.72 Å", "N_atoms_that_moved_over_1.2_angstrom_and_may_have_moved_the_defect": 1, "new_bonds_between_anions": ["N38–N111 at 1.40 Å"], "unpaired_electrons_tried_in_either_method": [0, 2], "starts": {"HSE06": 2, "r²SCAN": 30}, "largest_force_ev_per_angstrom": 0.008, "relaxed_positions_of_atoms_that_moved_over_0.15_angstrom": {"N2": [1.71, 5.66, 3.82], "N6": [7.51, 5.99, 6.3], "N12": [9.67, 7.54, 7.22], "N14": [1.12, 6.62, 10.27], "N18": [10.67, 5.52, 1.52], "N20": [6.53, 7.57, 2.73], "N21": [7.09, 0.81, 7.55], "N29": [7.94, 9.4, 8.16], "N38": [9.55, 6.1, 3.89], "N40": [3.53, 7.33, 9.75], "O51": [2.93, 5.0, 8.86], "O57": [1.47, 6.88, 7.68], "O58": [3.02, 6.54, 5.76], "O63": [3.99, 7.56, 3.67], "Si67": [0.32, 6.31, 6.66], "Si69": [1.51, 5.58, 0.71], "Si73": [10.78, 5.15, 3.18], "Si74": [8.12, 6.95, 3.26], "Si91": [9.66, 9.09, 7.91], "Si101": [2.25, 6.48, 9.03], "Si102": [8.63, 7.23, 5.9], "N111": [9.95, 6.47, 5.18]}}, {"charge": "−2", "unpaired_electrons": 1, "carriers": "on or beside the defect", "lowest_of_the_charges_tried_at_fermi_levels": "above 3.62 eV", "formation_energy_in_hse06_ev": 7.89, "formation_energy_in_r2scan_ev": 6.27, "correction_included_in_hse06_ev": 0.88, "bonds_of_the_added_N": "Si at 1.72, Si at 1.73, Si at 1.79 Å", "N_atoms_that_moved_over_1.2_angstrom_and_may_have_moved_the_defect": 1, "atoms_with_most_spin": [{"atom": "N38", "spin": 0.73, "from_the_added_atom_angstrom": 2.3, "bonds": "Si at 1.70, Si at 1.86 Å"}], "other_minima": [{"uncorrected_energy_over_this_in_hse06_ev": 0.08, "unpaired_electrons": 1}], "unpaired_electrons_tried_in_either_method": [1], "starts": {"HSE06": 2, "r²SCAN": 29}, "largest_force_ev_per_angstrom": 0.014, "relaxed_positions_of_atoms_that_moved_over_0.15_angstrom": {"N2": [1.77, 5.6, 3.82], "N12": [9.79, 7.58, 6.95], "N21": [7.06, 0.74, 7.57], "N24": [8.11, 8.01, 4.33], "N29": [7.97, 9.33, 8.14], "N38": [8.66, 5.46, 3.8], "N40": [3.44, 7.42, 9.76], "N44": [7.99, 6.31, 1.5], "O47": [5.48, 7.52, 5.79], "O50": [7.59, 10.4, 5.31], "O56": [5.42, 6.39, 0.32], "O57": [1.5, 6.86, 7.77], "O58": [3.06, 6.5, 5.82], "Si67": [0.46, 6.31, 6.63], "Si73": [10.49, 5.34, 3.55], "Si74": [7.77, 6.75, 3.15], "Si91": [9.68, 9.02, 7.83], "Si101": [2.21, 6.47, 9.13], "N111": [10.33, 6.33, 5.03]}}]}